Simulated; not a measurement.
{"formula": "CaAl6(SO4)4(OH)12", "space_group": "R-3m", "property": "large polarons", "method": {"name": "r²SCAN+rVV10, by Fröhlich's model and Feynman's solution of it, from the band masses, the Born charges and the vibrations at Γ, with the response to a field in r²SCAN", "program": "dft", "known_error": "In our tests on six simple semiconductors and halides, the electrons' coupling lay within 20% of the value that follows from measurements in five (listed by Devreese, arXiv:cond-mat/0004497) and was half of it in CuCl (whose measured phonon we took from memory), and holes, edges of d or f bands and compounds of Pb, Bi or Po weren't tested."}, "notes": ["Masses are in electron masses, at the polar phonons' energy from each band edge, and α is the Fröhlich coupling. The model leaves out short-range forces, which can trap a carrier whatever its α.", "The remaining notes are on the crystal's structure and ground state.", "The gap in r²SCAN+rVV10 is typically 20 to 30% too narrow, by our tests."], "structure": {"cell": {"a": 6.962, "c": 32.873}, "sites": [["Ca", "3a", 0, 0, 0], ["Al", "18h", 0.1653, 0.8347, 0.5842], ["H", "18h", 0.1339, 0.8661, 0.7239], ["H", "18h", 0.1445, 0.8555, 0.2199], ["S", "6c", 0, 0, 0.1519], ["S", "6c", 0, 0, 0.3429], ["O", "6c", 0, 0, 0.1963], ["O", "6c", 0, 0, 0.2986], ["O", "18h", 0.116, 0.884, 0.1368], ["O", "18h", 0.1159, 0.8841, 0.6419], ["O", "18h", 0.1213, 0.8787, 0.9353], ["O", "18h", 0.1298, 0.8702, 0.4267]], "relaxed_in": "r²SCAN+rVV10", "starting_structure": "a calculated one from the Materials Project"}, "values": {"electron_frohlich_coupling": 2.54, "electron_polaron_binding_meV": 188, "electron_polaron_mass_m_e": 0.87, "hole_frohlich_coupling": 7.76, "hole_polaron_binding_meV": null, "hole_polaron_mass_m_e": null, "mean_longitudinal_polar_phonon_meV": 71}, "ground_state": {"method": "r²SCAN+rVV10", "program": "dft", "energy_above_hull_meV_per_atom": 0, "magnetic_order": "none"}, "notes_on_the_results": {"notes": ["ε∞ is 2.56 and ε₀ is 6.55, and 1/ε∞ − 1/ε₀, as a mean over directions, is 0.238. The longitudinal polar modes that screen most lie between 14 and 154 meV. One mean stands for them only roughly.", "Electrons: the conductivity mass is 0.52, and α uses ⟨√m⟩² = 0.51. Summed over the polar modes, α is 2.54, and with a mean phonon of 71 meV the length √(ħ/2mω) is 10.2 Å. The polaron is bound by 188 meV, and its mass is 0.87.", "Holes: the conductivity mass is 5.7, and α uses ⟨√m⟩² = 5.0. Summed over the polar modes, α is 7.76, and with a mean phonon of 73 meV the length √(ħ/2mω) is 3.2 Å. The polaron is bound by 676 meV, and its mass is 220. With the band's anisotropy, the coupling adds to the polaron's mass, to first order, as α = 9.63 would in a round band. By direction and band, the masses run from about 1.9 to 18 or more, so one mass stands for them only roughly. The polaron's binding and mass count as no value, since so strongly coupled a carrier may well trap itself and hop, which a large polaron's model doesn't describe.", "Each band within 0.12 eV of an edge is calculated out to 0.4 Å⁻¹ from it, and interpolated smoothly between the calculated directions. The conductivity mass is from the carriers' mean squared speed in those bands, by Boltzmann's weights. Their kT is set to two fifths of the phonons' energy, so that a parabolic band's current would be carried at that energy.", "For the coupling and the range of masses, a band is taken as a parabola in each direction, which understates α and the polaron's mass where it flattens further out. Where it doesn't reach the phonons' energy, the parabola is fitted where it comes nearest to that, and is rough. In the coupling, a split-off band counts by its Boltzmann factor at 300 K, or is left out if it's over 0.04 eV away and flat in some direction. A polaron's mass is the conductivity mass times the factor that Feynman's whole solution gives for the ellipsoid that best fits its band."]}, "run_times": {"this_property": ["r²SCAN+rVV10 finite-difference Γ-point phonons with their ground state (51 atoms, 25 k-points): 5.3 min on 16 vCPUs (Intel Xeon).", "r²SCAN DFPT permittivity and Born charges with their ground state (51 atoms, 25 k-points, further k-points of its own for the field's response): 18 s on 16 vCPUs (AMD EPYC).", "r²SCAN+rVV10 single point with band energies, 2 runs (51 atoms, 25 k-points): 25 s (bands at 98 k-points) and 28 s (bands at 56 k-points) on 16 vCPUs (Intel Xeon).", "Together these used 1.7 vCPU-hours."]}}